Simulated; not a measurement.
{"formula": "Mg3P2", "space_group": "Ia-3", "property": "dielectric response", "method": {"name": "r²SCAN perturbation theory, at 0 K", "program": "dft", "known_error": "In our tests against measurements, in r²SCAN, electronic permittivities of main-group and closed-shell compounds were typically 4% too high (65 crystals), and static ones under 20 were 4% off (85, mostly measured at room temperature)."}, "notes": ["The indices and the reflectance, at normal incidence, hold well below the gap and above the vibrations, and the polarisability is by Clausius and Mossotti's relation.", "Tensors have x along a and y in the plane of a and b, and a Born tensor is that of the atom at its site's listed position, with a row for each direction of the field. An element's sites are numbered in the structure's order.", "The listed frequencies are harmonic, at Γ and transverse, with each degenerate set given once. Stability away from Γ wasn't calculated.", "The remaining notes are on the crystal's structure and ground state.", "The gap in r²SCAN is typically 20 to 30% too narrow, by our tests."], "caution": "Some of these results are doubtful; see the notes after them.", "structure": {"cell": {"a": 12.011}, "sites": [["Mg", "48e", 0.1038, 0.1362, 0.6299], ["P", "8a", 0, 0, 0], ["P", "24d", 0.2737, 0, 0.25]], "relaxed_in": "r²SCAN", "starting_structure": "a measured one from the Crystallography Open Database"}, "values": {"static_permittivity": 11.0, "electronic_permittivity": 6.41, "ionic_permittivity": 4.56, "refractive_index": 2.53, "principal_refractive_indices": [2.531, 2.531, 2.531], "birefringence": 0.0, "reflectance_below_the_gap": 0.188, "electronic_polarisability_Å3_per_formula_unit": 16.6, "static_permittivity_tensor": [[11.0, 0, 0], [0, 11.0, 0], [0, 0, 11.0]], "electronic_permittivity_tensor": [[6.41, 0, 0], [0, 6.41, 0], [0, 0, 6.41]], "born_charges_e": [{"site": "Mg", "mean": 1.86, "tensor": [[1.73, 0.05, -0.15], [-0.16, 1.75, 0.21], [-0.14, 0.21, 2.09]]}, {"site": "P1", "mean": -2.84, "tensor": [[-2.84, 0.43, 0.24], [0.24, -2.84, 0.43], [0.43, 0.24, -2.84]]}, {"site": "P2", "mean": -2.77, "tensor": [[-2.66, 0, 0], [0, -2.72, -0.26], [0, -0.4, -2.92]]}], "infrared_active_frequencies_cm-1": [104, 132, 149, 179, 182, 198, 223, 239, 273, 290, 298, 316, 322, 343, 352, 376], "permittivity_that_each_adds": [0.01, 0.18, 0.12, 0.0, 0.05, 0.04, 0.03, 0.17, 0.1, 0.0, 0.0, 0.2, 3.57, 0.07, 0.01, 0.0], "other_optical_frequencies_cm-1": [103, 120, 127, 130, 160, 162, 164, 187, 197, 198, 200, 201, 203, 219, 227, 233, 252, 256, 260, 301, 302, 310, 314, 323, 331, 334, 346, 353, 356, 358, 381, 388], "highest_polar_longitudinal_frequency_cm-1": 412}, "ground_state": {"method": "r²SCAN", "program": "dft", "energy_above_hull_meV_per_atom": 0, "magnetic_order": "none"}, "notes_on_the_results": {"notes": ["The k-mesh may be coarse for the vibrations. It wasn't refined further, since a small error in their forces would change the static permittivity by under 4%.", "Of the 4.56 that the ions add to the mean permittivity, 3.57 comes from the vibration at 322 cm⁻¹ (kinetic energy 53% P and 47% Mg). The lowest vibration that adds 0.1 or more is at 132 cm⁻¹ (61% Mg and 39% P), and adds 0.18. The polar vibrations' mean frequency, weighted by what each adds and taken over inverse squares, is 275 cm⁻¹.", "The lowest optical vibration's kinetic energy is 56% P and 44% Mg, and the highest one's 57% Mg and 43% P.", "The structure's symmetry forbids piezoelectricity."]}, "run_times": {"this_property": ["r²SCAN DFPT Γ-point phonons, permittivity and Born charges with their ground state (40 atoms, 3×3×3 k-mesh, further k-points of its own for the field's response): 2.4 min on 16 vCPUs (AMD EPYC)."]}}